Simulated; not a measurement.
{"formula": "Co2FeSi", "space_group": "Fm-3m", "property": "relaxed structure and ground state", "method": {"name": "vdW-DF2", "program": "VASP 6.6.1", "in_general": "The crystal is relaxed with density functional theory in VASP, a plane-wave PAW code, using vdW-DF2, a nonlocal van der Waals functional, with spin. DFT starts from a learned potential's guess (PET-MAD or PET-OMat) where that lies near the starting structure, and from the starting structure too where the guess goes far. A few collinear magnetic orders are tried wherever a moment survives, and the relaxation keeps the starting symmetry unless such an order lowers it. All this is at 0 K, for perfectly ordered crystals, without zero-point energy, spin–orbit coupling or a Hubbard U. VASP gives the energies, forces and stresses, and our own optimiser moves the atoms and the cell, with the stress corrected for the finite cutoff.", "caveats": ["This functional's exchange is a GGA's, which makes a magnetic insulator's gap far too narrow, or closes it. In our test rev-vdW-DF2 gave NiCl₂ 1.0 eV, where HSE06 gave 4.2."]}, "notes": ["This functional's exchange is a GGA's, which makes a magnetic insulator's gap far too narrow, or closes it. In our test rev-vdW-DF2 gave NiCl₂ 1.0 eV, where HSE06 gave 4.2."], "values": {"volume_Å3_per_atom": 11.83, "density_g_per_cm3": 7.08, "formation_energy_eV_per_atom": -0.15, "band_gap_eV": 0.0, "magnetic_order": "ferromagnetic", "net_spin_moment_μB_per_formula_unit": 5.47, "largest_atomic_spin_moment_μB": 2.78}, "structure": {"cell": {"a": 5.742}, "sites": [["Co", "8c", 0.25, 0.25, 0.25], ["Fe", "4a", 0, 0, 0], ["Si", "4b", 0.5, 0.5, 0.5]], "relaxed_in": "vdW-DF2", "starting_structure": "a calculated one from the Materials Project", "before_relaxation": {"space_group": "Fm-3m", "cell": {"a": 5.599}, "sites": [["Co", "8c", 0.25, 0.25, 0.25], ["Fe", "4a", 0, 0, 0], ["Si", "4b", 0.5, 0.5, 0.5]]}}, "notes_on_the_results": {"notes": ["Relaxed Co₂FeSi: space group Fm-3m, 4 atoms in the primitive cell, 11.83 Å³ per atom, 7.08 g/cm³", "Neighbours: Co has 4 Fe at 2.49 Å, 4 Si at 2.49 Å and 6 Co at 2.87 Å. Fe has 8 Co at 2.49 Å and 6 Si at 2.87 Å. Si has 8 Co at 2.49 Å and 6 Fe at 2.87 Å.", "Formation energy: −0.150 eV per atom, from ferromagnetic hcp Co (space group P6_3/mmc), ferromagnetic bcc Fe (space group Im-3m) and Si (space group Fd-3m).", "Magnetism: ferromagnetic, with a net moment of 5.47 μB per formula unit (μ₀M = 1.346 T). The moments within atomic spheres, whose radii are about 0.4 of each atom's shortest bond and so grow with it, are Co 1.37, Fe 2.78 μB.", "This is the lowest state found from nine collinear starts. On the structure relaxed from parallel spins, rougher runs with fewer k-points give the states these energies in meV per Co or Fe atom, by the share of pairs that are opposed: parallel, 0; 1/4 of Co–Fe at 2.49 Å and 1/3 of Co–Co at 2.87 Å (1.1 μB on Co), +76; 1/4 of Co–Fe at 2.49 Å and half of Co–Co at 2.87 Å (1.0 μB on Co), +87. With each relaxed and with the full k-points, the best other state of short period lies 81 meV per Co or Fe atom higher. An order that turns over less often, as with two layers up and two down, or unevenly, as with one spin in four, lies closer to parallel spins, at +67 meV per Co or Fe atom with the full k-points, but isn't counted as the best other state. The list leaves out further states, from +126 up.", "Band gap (vdW-DF2): none, so it is a metal. The density of states at the Fermi level, averaged over about 0.1 eV, is 0.88 per eV per atom. Its spin polarisation is 57%, in favour of the minority spin."]}, "run_times": {"this_calculation": ["VASP, vdW-DF2 single point, 10 runs: from 23 s (4 atoms, 5×5×5 k-mesh, spin-polarised, light settings) to 3.7 min (8 atoms, 500 k-points, spin-polarised) on 16 vCPUs, summing to 17 min.", "VASP, vdW-DF2 single point, 2 runs (16 atoms, spin-polarised): 4.1 min (128 k-points, light settings) and 7.8 min (240 k-points) on 32 vCPUs (AMD EPYC).", "The learned potential PET-OMat, finite-difference Hessian to precondition DFT's relaxation, 5 runs: from 9 s (4 atoms) to 12 s (16 atoms) on 4 vCPUs (AMD EPYC), summing to 53 s.", "VASP, vdW-DF2 relaxation, 4 runs (spin-polarised): from 2.1 min (4 atoms, 432 k-points, 3 steps) to 11 min (8 atoms, 216 k-points, 5 steps) on 16 vCPUs, summing to 24 min.", "VASP, vdW-DF2 relaxation (16 atoms, 108 k-points, spin-polarised, 5 steps): 14 min on 32 vCPUs (Intel Xeon).", "VASP, vdW-DF2 single point with band energies (4 atoms, 13×13×13 k-mesh, bands at 96 k-points, spin-polarised): 99 s on 16 vCPUs (Intel Xeon).", "Together these used 25 vCPU-hours."]}}